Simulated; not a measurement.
{"formula": "TiV3O8", "space_group": "Cc", "property": "electronic permittivity and Born charges", "method": {"name": "HSE06 perturbation theory, with the ions held, on the structure from r²SCAN+U (U = 1.4 eV on Ti and 1 eV on V), in its magnetic order", "program": "dft", "known_error": "In our tests of HSE06 on 15 magnetic insulators, beside four in which it gave no value or didn't finish, the electronic permittivity was typically 6% from the measured one, and no crystal's mean error was much over 10%, except in two compounds of Eu, whose values were 20 and 51% too high."}, "notes": ["The indices and the reflectance, at normal incidence, hold well below the gap and above the vibrations, and the polarisability is by Clausius and Mossotti's relation. A single permittivity is a mean over directions, and the single index and the reflectance follow from the mean electronic permittivity. The principal indices are listed lowest first, and the birefringence is their spread.", "Tensors have x along a and y in the plane of a and b, and a Born tensor is that of the atom at its site's listed position, with a row for each direction of the field. An element's sites are numbered in the structure's order.", "The structure's stability wasn't tested in HSE06.", "The remaining notes are on the crystal's structure and ground state.", "r²SCAN+U can choose the wrong magnetic order, or give one to a crystal that really has none.", "A U can give moments to a compound with one d electron that really has none, as it does the metal SrVO₃, and VO₂, whose ions really pair."], "caution": "Some of these results are doubtful; see the notes after them.", "structure": {"cell": {"a": 14.854, "b": 3.713, "c": 12.198, "beta": 124.21}, "sites": [["Ti", "4a", 0, 0.2423, 0], ["V", "4a", 0.0187, 0.3023, 0.3102], ["V", "4a", 0.2085, 0.2002, 0.2955], ["V", "4a", 0.2268, 0.2585, 0.6087], ["O", "4a", 0.0098, 0.2451, 0.8318], ["O", "4a", 0.0329, 0.2577, 0.486], ["O", "4a", 0.0462, 0.2439, 0.1798], ["O", "4a", 0.1757, 0.2505, 0.4225], ["O", "4a", 0.1894, 0.2417, 0.1141], ["O", "4a", 0.2104, 0.2595, 0.7624], ["O", "4a", 0.3602, 0.2538, 0.6851], ["O", "4a", 0.36, 0.2524, 0.4169]], "relaxed_in": "r²SCAN+U (U = 1.4 eV on Ti and 1 eV on V)", "starting_structure": "a calculated one from the Alexandria database"}, "values": {"electronic_permittivity": 5.33, "refractive_index": 2.31, "principal_refractive_indices": [2.268, 2.291, 2.362], "birefringence": 0.094, "reflectance_below_the_gap": 0.156, "electronic_polarisability_Å3_per_formula_unit": 19.6, "electronic_permittivity_tensor": [[5.5, 0, 0.17], [0, 5.25, 0], [0.17, 0, 5.22]], "born_charges_e": [{"site": "Ti", "mean": 5.35, "tensor": [[5.05, -0.03, 0.44], [0.33, 5.01, -0.39], [0.6, 0, 6.0]]}, {"site": "V1", "mean": 5.36, "tensor": [[5.62, -1.06, 0.16], [-0.64, 6.02, -0.14], [-0.35, 0.77, 4.44]]}, {"site": "V2", "mean": 5.41, "tensor": [[5.72, -0.87, -0.03], [-0.42, 5.94, 0.22], [0.18, 1.24, 4.58]]}, {"site": "V3", "mean": 4.44, "tensor": [[4.37, -0.17, 0.48], [0.44, 4.37, -0.36], [0.33, 0.14, 4.57]]}, {"site": "O1", "mean": -2.7, "tensor": [[-1.54, -0.83, 0.48], [-0.45, -4.92, 0.36], [0.58, 0.59, -1.63]]}, {"site": "O2", "mean": -2.77, "tensor": [[-2.01, -0.01, 0.35], [-0.04, -4.13, 0.12], [0.3, 0.04, -2.16]]}, {"site": "O3", "mean": -2.79, "tensor": [[-2.85, 0.32, 0.73], [0.24, -0.99, 0.08], [0.94, -0.2, -4.53]]}, {"site": "O4", "mean": -2.51, "tensor": [[-3.32, 0.44, 0.52], [0.41, -0.89, 0.19], [0.71, -0.16, -3.33]]}, {"site": "O5", "mean": -2.55, "tensor": [[-1.83, 0.02, 0.1], [0.01, -3.86, 0.14], [0.11, 0.01, -1.95]]}, {"site": "O6", "mean": -2.7, "tensor": [[-1.56, -0.64, 0.72], [-0.38, -4.74, 0.5], [0.72, 0.85, -1.8]]}, {"site": "O7", "mean": -2.07, "tensor": [[-3.53, 0.16, -1.76], [-0.19, -0.85, -0.07], [-1.77, 0.07, -1.82]]}, {"site": "O8", "mean": -2.48, "tensor": [[-4.12, -0.21, -2.17], [0.06, -0.95, -0.02], [-2.37, -0.19, -2.38]]}]}, "ground_state": {"method": "r²SCAN+U", "program": "dft", "energy_above_hull_meV_per_atom": 22, "magnetic_order": "ferromagnetic", "kind_of_order_is_decided_in_this_method": false}, "notes_on_the_results": {"notes": ["Where the gap without exact exchange is narrow or closed, as it is here, HSE06's electronic permittivity can be far off.", "The remaining notes are on the crystal's structure and ground state.", "The magnetic order is undecided, since the lowest states are too close to rank with confidence.", "The gap depends on the order: in r²SCAN+U and on the same k-points, another state, with opposed spins and no net moment, has a gap that is 0.25 eV wider."]}, "run_times": {"this_property": ["HSE06 single point (24 atoms, 36 k-points, spin-polarised): 7.1 min on 16 vCPUs (AMD EPYC).", "HSE06 DFPT permittivity and Born charges with their ground state (24 atoms, 36 k-points, further k-points of its own for the field's response, spin-polarised): 8.4 min on 32 vCPUs (AMD EPYC).", "Together these used 6.4 vCPU-hours."]}}